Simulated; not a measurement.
{"title": "Infrared bands before and after a step. H* + H* → H₂(g), at the two atoms of one dimer (Si–H and Sn–H) on Si(001)-2×1", "sort": "recombinative desorption", "process": "epitaxy on Si from the vapour, or its doping, pretreatment or contamination", "equation": "H* + H* → H₂(g)", "surface": "Si(001)-2×1: rows of dimers, eight to a cell. It is clean but for the reacting site. The site is the two atoms of one dimer (Si and Sn), which each bear H. In the equation, * marks a group on the surface.", "series": [{"series": "recombinative desorption, as the site's atoms change (reaction: H* + H* → H₂(g); crystal: Si; face: (001)-2×1; cover of the other sites: none; site: the two atoms of one dimer)", "what_changes": "the site's atoms", "here": "at the two atoms of one dimer (Si–H and Sn–H)"}, {"series": "recombinative desorption, as the reaction changes (crystal: Si; face: (001)-2×1; cover of the other sites: none; site: the two atoms of one dimer; site's atoms: Si and Sn)", "what_changes": "the reaction", "here": "H* + H* → H₂(g), at the two atoms of one dimer (Si–H and Sn–H)"}, {"series": "recombinative desorption, as the cover of the other sites changes (reaction: H* + H* → H₂(g); crystal: Si; face: (001)-2×1; at the two atoms of one dimer (Si–H and Sn–H))", "what_changes": "the cover of the other sites", "here": "none"}, {"series": "recombinative desorption, as the site changes (reaction: H* + H* → H₂(g); crystal: Si; face: (001)-2×1; cover of the other sites: none; site's atoms: Si and Sn)", "what_changes": "the site", "here": "at the two atoms of one dimer (Si–H and Sn–H)"}], "method": {"structures": "The slab has 7 atomic layers, and was built at the bulk's r²SCAN+rVV10 lattice constants. Its lowest two layers are held, as is the underside's ending of H. The top's reconstruction and cover were chosen, and weren't tested against others. A learned potential (or in a few steps a rule) proposed the step's product, and r²SCAN+rVV10 in our DFT code relaxed it and the surface before the step. Lower forms may exist. The periodic cell is 15.37 by 15.37 Å at 90°, with about 10 Å of vacuum along z. For this record each method relaxed all but the 64 held atoms again, in that same cell, by our quasi-Newton optimiser on VASP's forces, to 0.015 eV/Å unless a doubt says otherwise.", "dft": "Plane-wave PAW DFT in VASP 6.6.1, with a cutoff of 520 eV, the single k-point (0.25, 0.25), Gaussian smearing of 0.02 eV, a dipole correction, and no spin unless a note says so. A value is r²SCAN+rVV10's unless it names another method.", "vibrations": "Each method's force constants are from central differences of its forces, at ±0.03 Å, or ±0.015 Å for an H on C, N, O, F or another H. Only the atoms whose positions are listed move: the added and the reacting groups, some other groups whose bond to H the step stretches, shortens or turns, and some of the atoms that hold them. The others are held in place, and atoms that a translation of the slab relates share their constants.", "bands": "A band gathers nearby modes with one assignment, and gives their summed intensity and their mean wavenumber, weighted by the intensities of r²SCAN+rVV10's modes. Another method's modes, and those with every moving H replaced by D, are matched by overlap, and left out where that is poor. Modes under 300 cm⁻¹ aren't given, nor the slab's own, nor most that are dark because like groups move out of phase. A band's coupling is the kinetic energy that the held neighbours would have as free masses, as a share of its own. It's stated from 4%, where the band is less sure, and the band is left out from 8%, or from 30% for a ligand's own motion. Some that are given still lie among the slab's own phonons, and would mix with them.", "assignments": "Our code makes the assignments, by each bond's share of the potential energy and the bends' kinetic energies. Shares are rough for bends, and for bonds in a ring or a bridge, so a name with a share under half is unsure too. “On” lists a group's bonded neighbours, and a dash says nothing of a bond's order. A force constant is the Cartesian one between the bond's two atoms, along the bond, and not a valence one.", "intensities": "An intensity is the usual double-harmonic one, per mole of cells, for only the named directions of the field. The normal one is from the slope of the whole cell's dipole, so it includes the slab's screening, and is that for a field in the vacuum. That slope is found from the forces in fields of ±0.1 V/Å. The in-plane one sums both directions, from PBEsol's Born charges by perturbation theory, with no dipole correction. These are rough on so few k-points, and what their sum misses zero by is taken off the slab's own heavy atoms. ", "anharmonicity": "“With anharmonicity” is an estimate for stretches of H, which takes each bond as a Morse oscillator whose exponent is from DFT's forces at ±0.06 Å, with one exponent for all of a carbon's H. It's rough for hydrogen-bonded groups."}, "known_errors": ["Against 31 measured bands of groups on semiconductors, r²SCAN+rVV10's wavenumbers (with anharmonicity for stretches of H, and otherwise harmonic) are a median 0.6% off, or 12 cm⁻¹, with 12 too high. 30 are within 6%, and the worst is 7% off. Of 23 differences of 20 cm⁻¹ or more between like bands, 23 have the right sign, and their median error is 30%. That passed our marks, which were a median of 2.5%, nine in ten within 6%, four signs in five, and differences to 50%.", "Intensities weren't checked on surfaces. In 21 measured bands of 8 small gases, r²SCAN+rVV10's are a median 18% off, and lie between 0.7 and 1.6 times the measured ones, which are themselves unsure by 10 to 20%.", "On 10 structures, letting one more shell of atoms move moved the bands above 1200 cm⁻¹ by a median of under 0.1% (at most 0.9%), and moved or split the lower ones by a median 0.7% (at most 7.4%). The former's intensities of over 10 km/mol changed by a median of under 1% (at most 87%).", "On 10 structures, a cutoff of 800 eV with finer grids (or on a metal a finer k-mesh and semicore shells) moved the bands above 1200 cm⁻¹ by a median 0.4% (at most 0.9%), and moved or split the lower ones by a median 0.2% (at most 2.1%). The former's intensities of over 10 km/mol changed by a median 3% (at most 25%).", "Wavenumbers are unscaled, and are for this one structure at rest, with its periodic images moving in phase. Overtones, Fermi resonances, line widths, temperature, other conformers and sites, and coupling to groups that are held are all left out."], "before_the_step": {"moving_atoms": "SnSiH₂", "modes_given": "6 of 12", "bands": [{"assignment": "Si–H stretch of SiH on two Si and Sn", "at": "Si11", "modes": 1, "harmonic_per_cm": {"r²SCAN+rVV10": 2166, "rev-vdW-DF2": 2084, "PBEsol": 2095}, "with_anharmonicity_per_cm": 2086, "harmonic_with_D_per_cm": 1558, "normal_intensity_km_per_mol": {"r²SCAN+rVV10": 9.9, "rev-vdW-DF2": 10, "PBEsol": 8.4}, "in_plane_intensity_km_per_mol": {"PBEsol": 22}, "bond_Å": {"r²SCAN+rVV10": 1.491, "rev-vdW-DF2": 1.505, "PBEsol": 1.507}, "force_constant_eV_per_Å2": 16.3}, {"assignment": "Sn–H stretch of SnH on three Si", "at": "Sn12", "modes": 1, "harmonic_per_cm": {"r²SCAN+rVV10": 1877, "rev-vdW-DF2": 1789, "PBEsol": 1826}, "with_anharmonicity_per_cm": 1808, "harmonic_with_D_per_cm": 1333, "normal_intensity_km_per_mol": {"r²SCAN+rVV10": 39, "rev-vdW-DF2": 38, "PBEsol": 33}, "in_plane_intensity_km_per_mol": {"PBEsol": 89}, "bond_Å": {"r²SCAN+rVV10": 1.714, "rev-vdW-DF2": 1.73, "PBEsol": 1.72}, "force_constant_eV_per_Å2": 12.5}, {"assignment": "bend of SiH on two Si and Sn", "at": "Si11", "modes": 1, "harmonic_per_cm": {"r²SCAN+rVV10": 623, "rev-vdW-DF2": 600, "PBEsol": 587}, "harmonic_with_D_per_cm": 464, "normal_intensity_km_per_mol": {"r²SCAN+rVV10": 0.0, "rev-vdW-DF2": 0.0, "PBEsol": 0.0}, "in_plane_intensity_km_per_mol": {"PBEsol": 420}}, {"assignment": "bend of SiH on two Si and Sn", "at": "Si11", "modes": 1, "harmonic_per_cm": {"r²SCAN+rVV10": 569, "rev-vdW-DF2": 542, "PBEsol": 540}, "harmonic_with_D_per_cm": 421, "normal_intensity_km_per_mol": {"r²SCAN+rVV10": 0.1, "rev-vdW-DF2": 0.1, "PBEsol": 0.0}, "in_plane_intensity_km_per_mol": {"PBEsol": 140}}, {"assignment": "bend of SnH on three Si", "at": "Sn12", "modes": 2, "harmonic_per_cm": {"r²SCAN+rVV10": 460, "rev-vdW-DF2": 433, "PBEsol": 441}, "range_per_cm": [452, 463], "harmonic_with_D_per_cm": 327, "normal_intensity_km_per_mol": {"r²SCAN+rVV10": 0.6, "rev-vdW-DF2": 0.5, "PBEsol": 0.4}, "in_plane_intensity_km_per_mol": {"PBEsol": 790}}], "agreement": "rev-vdW-DF2's wavenumbers lie a mean 4.6% below r²SCAN+rVV10's, and it agrees on the order of 3 of 3 pairs of bands 20 to 200 cm⁻¹ apart. PBEsol's wavenumbers lie a mean 4.2% below r²SCAN+rVV10's, and it agrees on the order of 3 of 3 pairs of bands 20 to 200 cm⁻¹ apart.", "positions_Å": "Si11 8.13 7.69 13.77; Sn12 10.74 7.69 14.01; H145 7.49 7.69 15.11; H146 11.45 7.69 15.57"}, "difference_spectrum": {"about": "r²SCAN+rVV10's harmonic spectrum of the moving groups alone, after the step less before, for a field along the normal, with Gaussian lines 20 cm⁻¹ wide at half height. These are its largest peaks above 950 cm⁻¹ that come from the bands given, each as the km/mol of one line of the same height. A band that only shifts makes a loss beside a gain, though one of the two can be too low or too weak to be listed. Gases aren't included. Nor are any groups that were held, whose intensities can change by as much or more, as an adsorbate screens or turns them.", "peaks": [{"per_cm": 2166, "loss": 9.9, "mostly": "Si–H stretch of SiH on two Si and Sn"}, {"per_cm": 1877, "loss": 39, "mostly": "Sn–H stretch of SnH on three Si"}]}, "notes": ["No bands were calculated after the step, where the reacting site has only bare atoms."], "run_times": ["r²SCAN+rVV10 relaxation in VASP, after a rough warm-up in PBEsol (146 atoms): 1,048 s on 32 vCPUs (AMD EPYC).", "r²SCAN+rVV10 force constants and dipole derivatives by finite differences in VASP, after a rough warm-up in PBEsol (146 atoms): 9,222 s on 32 vCPUs (Intel Xeon).", "r²SCAN+rVV10 forces in two fields along the normal in VASP, after a rough warm-up in PBEsol (146 atoms): 1,085 s on 32 vCPUs (AMD EPYC).", "rev-vdW-DF2 relaxation in VASP, after a rough warm-up in PBEsol (146 atoms): 1,293 s on 16 vCPUs (AMD EPYC).", "rev-vdW-DF2 force constants and dipole derivatives by finite differences in VASP, after a rough warm-up in PBEsol (146 atoms): 6,513 s on 16 vCPUs (AMD EPYC).", "rev-vdW-DF2 forces in two fields along the normal in VASP, after a rough warm-up in PBEsol (146 atoms): 1,525 s on 16 vCPUs (AMD EPYC).", "PBEsol relaxation in VASP, after a rough warm-up in PBEsol (146 atoms): 848 s on 16 vCPUs (AMD EPYC).", "PBEsol force constants and dipole derivatives by finite differences in VASP, after a rough warm-up in PBEsol (146 atoms): 3,885 s on 16 vCPUs (AMD EPYC).", "PBEsol Born charges by perturbation theory in VASP, after a rough warm-up in PBEsol (146 atoms): 2,002 s on 16 vCPUs (AMD EPYC).", "PBEsol forces in two fields along the normal in VASP, after a rough warm-up in PBEsol (146 atoms): 553 s on 16 vCPUs (AMD EPYC)."]}